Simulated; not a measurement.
{"formula": "Hf3Fe8Al", "space_group": "R3m", "property": "Bader charges", "method": {"name": "r²SCAN, with Bader's analysis of the density", "program": "our DFT code", "known_error": "In our tests on over 100 crystals, our DFT code's and VASP's mean charges of an element differed by 0.01 e in the median, and by about 0.3 e at most, in perchlorates, where our DFT code's match a calculation with all the electrons."}, "notes": ["Sites are numbered by element in the order of the structure's list, and are given only where an element's atoms differ by 0.05 e or more.", "A Bader charge is not an oxidation state: in a salt it's usually smaller, and in an alloy it also counts how the atoms share the space.", "Our own script averages the atoms' charges, and gives any maximum of the density on a bond between two like atoms of a non-metal or metalloid to those atoms.", "Electrons between the atoms, as in an electride, count as an atom's unless the density has a maximum there.", "The values leave out spin–orbit coupling.", "The remaining notes are on the crystal's structure and ground state.", "r²SCAN puts the magnetic metals Cr, Fe and Co too low in energy beside many of their compounds, so one that has been made can seem unstable, most of all where that element is among its competing phases.", "r²SCAN can give a metal moments that are too large, or that the real one lacks, and can choose the wrong order."], "values": {"mean_charges_e": {"Hf": 1.35, "Fe": -0.6, "Al": 0.72}, "charges_of_unlike_sites_e": {"Fe1": -0.55, "Fe2": -0.63, "Fe3": -0.61, "Fe4": -0.59}, "mean_basin_volumes_Å3": {"Hf": 14.1, "Fe": 14.2, "Al": 12.2}}, "structure": {"cell": {"a": 4.914, "c": 24.053}, "sites": [["Hf", "3a", 0, 0, 0], ["Hf", "3a", 0, 0, 0.1271], ["Hf", "3a", 0, 0, 0.5055], ["Fe", "3a", 0, 0, 0.3143], ["Fe", "3a", 0, 0, 0.8147], ["Fe", "9b", 0.167, 0.833, 0.3974], ["Fe", "9b", 0.1674, 0.8326, 0.8988], ["Al", "3a", 0, 0, 0.6287]], "relaxed_in": "r²SCAN", "starting_structure": "a calculated one, made by putting other elements into a structure from the Materials Project or the Crystallography Open Database and relaxing it with the learned potential PET-OMat"}, "ground_state": {"method": "r²SCAN", "program": "our DFT code", "energy_above_hull_meV_per_atom": 18, "magnetic_order": "ferrimagnetic"}, "run_times": {"this_property": ["Our DFT code, r²SCAN single point with Bader charges (12 atoms, 512 k-points, spin-polarised): 79 s on 16 vCPUs (AMD EPYC)."]}}